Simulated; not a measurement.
{"property": "core-level binding energies and their shifts (XPS)", "surface": "bare monoclinic HfO₂(001)", "species": "C4F6 (hexafluorobutadiene), adsorbed whole. 1 of its C is bonded to 1 Hf of the surface; 1 of its C is bonded to 1 O of the surface; 2 of its F are each bonded to 1 Hf of the surface; 1 of its F is bonded to 2 Hf of the surface. Within the slab 1 Hf–O bond opened and 1 Hf–O bond formed.", "structure_from": "r²SCAN+rVV10 in our DFT code relaxed it, after a search with a learned potential. It's the lowest structure found in which the adsorbate stays whole, but the search also met a lower product of a reaction. In that functional it lies at -2.54 eV from the clean slab and the free adsorbate.", "series": ["Core levels after adsorption of the fluorocarbons on bare monoclinic HfO₂(001), changing the carbon frame", "Core levels after adsorption of C4F6 on monoclinic HfO₂(001), changing how the surface is ended"], "slab": "The slab was cut from the bulk crystal, with 4 trilayers, of which the lowest is held. Its back is bare and relaxed. Here its cell has 64 O, 32 Hf, 6 F and 4 C in all, on 1.06 nm², which makes 0.95 of the added species per nm². The clean face is metastable, as a rearranged form of a slab of 96 atoms lies about 0.4 eV lower in r²SCAN+rVV10.", "definition": "A binding energy is the energy that takes one electron out of that atom's core shell, with the other electrons relaxed and the nuclei held, as in the main line of an X-ray photoelectron spectrum (XPS). It counts from the clean face's vacuum level, with the substrate's own lines held where they are on the clean face, as spectra are aligned in practice. A measured spectrum counts from the sample's Fermi level, and so lies several eV lower, so it's the distances between the lines here, the substrate's included, that compare with one. A shift is this line less the other, so that a positive one is a higher binding energy. Its initial-state part is the change in the depth of the shell's Kohn–Sham level without a hole, and its final-state part is the rest, which is negative where the hole is better screened. Satellites, multiplets and vibrations are left out.", "method": "Plane-wave PAW DFT in VASP 6.6.1, in r²SCAN, HSE06 and PBEsol, all on that one structure, with a cutoff of 450 eV, real-space projectors, Gaussian smearing of 0.05 eV, the Γ point, and the Coulomb kernel cut off across the vacuum. The PAW files are O, Hf_sv_GW, F and C. Each energy is the difference of two self-consistent total energies, with and without the hole (ΔSCF). The hole is spherical and has no spin, and the rest of the core is frozen. The runs have no spin. The electron leaves the slab. Our own classical correction turns the thin slab, with a hole in every cell, into a thick solid with one hole. It treats the hole as a charge in a layered dielectric (after Komsa and Pasquarello, Phys. Rev. Lett. 110, 095505, 2013), whose permittivity is the slab's own answer to a field in r²SCAN. With a hole the bands' fillings are held, with few or no empty bands, so VASP's warnings of too few bands and of their order are expected. The energy is minimised until a step gains under 3 meV, or for at most 16 steps (twice, if those still gain over 30), in PBEsol from the ground state's orbitals, and then in each other functional from the last one's. That aims at the state which grows out of the ground state, though where the hole pulls an empty level down, electrons can drift into it. Charges are Bader's, from critic2, and count the hole's own. They're only a rough guide to a shift, since a hole makes its atom's basin swell, and the border between two atoms of one element moves easily. So a species' gain of Bader electrons overstates what the hole draws from the slab, most of all where its atom is bonded to the surface. A bond here is a distance within about 0.4 Å of the sum of two covalent radii.", "scale": "The calculation gives only differences, so each functional is made to match one measured line of each element, which no shift depends on: F 1s at 694.31 eV in HF gas (as given by Beach, 1985); C 1s at 290.84 eV in CH4 gas (as given by Wang and Chong, 2025); Hf 4f7/2 at 14.2 eV from the Fermi level in hafnium (as given by the X-Ray Data Booklet), with HSE06 made to match r²SCAN on HfCl4 gas instead; O 1s at 539.9 eV in H2O gas (as given by Ozaki et al., 2016). ", "known_errors": "Our lab check was on OH, water and small molecules on oxides, half of them on TiO₂. r²SCAN missed 14 measured shifts between two lines of one element in one sample by 0.30 eV on average, or 11% of their mean size (HSE06 by 0.31 eV and PBEsol by 0.29 eV), and by 1.1 at most, and had the right sign in 14 of the 14 of 0.2 eV or more. It missed 4 distances between lines of unlike elements by 0.34 eV on average, or 0.16% (HSE06 by 0.26 eV and PBEsol by 0.53 eV), and by 0.5 at most. That met our own marks. It had no case like this one, with such a species on this sort of substrate, so these values' errors may be larger. A transition metal's own line in a compound is less sure: r²SCAN missed 6 measured shifts of Ti, Cr, Fe and Co between gases by 0.45 eV on average, or 18% (HSE06 by 0.30 eV). The scale of Hf is set in a metallic crystal, and carries over to other materials less well. On such scales r²SCAN's binding energies of gases were off from measurements by -0.1 to +0.1 eV for Sn, -1.2 to -0.3 eV for Ti, -1.1 to -0.3 eV for Cr, +0.3 to +0.4 eV for Fe and +0.2 to +0.9 eV for Co (at most 0.3%), and no other element was tested. A distance between such a line and another element's has that error too, and shifts between like compounds should be surer. On the molecules by which we chose the PAW files, r²SCAN's shifts differed on average from those of all-electron PySCF, whose whole core relaxes, by 0.03 eV for F (3%; 8 molecules; 0.01 eV in the final-state part alone), 0.05 eV for C (1%; 10 molecules; 0.03 eV in the final-state part alone), 0.04 eV for Hf (2%; 3 molecules; 0.25 eV in the final-state part alone) and 0.03 eV for O (2%; 8 molecules; 0.05 eV in the final-state part alone). In tests on a few insulators and semiconductors, a line moved by 0.03 eV on average and 0.16 at most with the holes twice as far apart, at the same coverage (21 holes, in PBEsol); by 0.03 eV on average and 0.10 at most with a thicker slab (9 holes, in PBEsol); by 0.01 eV on average and 0.08 at most with a finer k-mesh (15 holes, in PBEsol); by 0.03 eV on average and 0.13 at most with a cutoff of 600 eV and exact projectors (9 holes, in r²SCAN). Between our thin slabs of one compound, the distance of the substrate's own lines from each other varies by up to about 0.4 eV (0.7 in SrTiO₃). No shift of a surface species from a free molecule was checked against measurements, and such a one also has the error of the face's vacuum level. The lines are for this coverage, and include the field of the species in the other cells. In three PBEsol tests outside metals, a quarter of the coverage moved a line by 0.14 to 0.37 eV, or 14 to 27% of the species' change to the vacuum level. A line also depends on its structure: bonds 0.02 Å shorter moved one molecule's Hf 4f by 0.22 eV.", "not_calculated": "The lines of 1 further sort of atom in or beside the species.", "substrate": {"about": "Its own lines are of a hole on one atom near the clean slab's middle, which is only 5 Å under its outermost atoms, moved by their initial-state shifts to the mean of that element's atoms there.", "binding_energy_eV": {"Hf 4f7/2": {"r²SCAN": 22.11, "HSE06": 22.1, "PBEsol": 21.76}, "O 1s": {"r²SCAN": 536.05, "HSE06": 536.04, "PBEsol": 536.18}}, "standard_deviation_of_those_atoms'_levels_in_r²SCAN_eV": {"Hf": 0.02, "O": 0.19}, "electronic_permittivity_in_the_slab's_middle_in_r²SCAN": 4.2, "change_of_the_vacuum_level_from_the_clean_face's_in_r²SCAN_eV": 0.01}, "lines": [{"line": "F 1s", "atom": "F1", "which_is": "F in C4F6, bonded to C, and to Hf of the surface", "atoms_like_it_with_itself": 1, "bond_lengths_ang": {"C": [1.52], "surface Hf": [2.29]}, "height_over_the_clean_face's_outermost_heavy_atom_ang": 1.1, "binding_energy_eV": {"r²SCAN": 691.62, "HSE06": 691.6, "PBEsol": 691.64}, "shifts": [{"from": "free C4F6's F bonded to C (the one at 693.71 eV in r²SCAN, 1.35 Å from its heavy neighbour)", "eV": {"r²SCAN": -2.09, "HSE06": -2.16, "PBEsol": -2.05}, "initial-state_part_in_r²SCAN_eV": 0.26, "final-state_part_in_r²SCAN_eV": -2.35}], "in_r²SCAN": {"bader_charge_without_and_with_the_hole_e": [-0.61, 0.03], "species'_gain_of_bader_electrons_with_the_hole": 0.18, "correction_for_the_hole's_images_already_included_eV": 3.28}}, {"line": "F 1s", "atom": "F2", "which_is": "F in C4F6, bonded to C, and to Hf of the surface", "atoms_like_it_with_itself": 1, "bond_lengths_ang": {"C": [1.46], "surface Hf": [2.4]}, "height_over_the_clean_face's_outermost_heavy_atom_ang": 1.0, "binding_energy_eV": {"r²SCAN": 692.58, "HSE06": 692.58, "PBEsol": 692.53}, "shifts": [{"from": "free C4F6's F bonded to C (the one at 694.79 eV in r²SCAN, 1.31 Å from its heavy neighbour)", "eV": {"r²SCAN": -2.21, "HSE06": -2.27, "PBEsol": -2.25}, "initial-state_part_in_r²SCAN_eV": -0.34, "final-state_part_in_r²SCAN_eV": -1.87}], "in_r²SCAN": {"bader_charge_without_and_with_the_hole_e": [-0.64, 0.03], "species'_gain_of_bader_electrons_with_the_hole": 0.24, "correction_for_the_hole's_images_already_included_eV": 3.2}}, {"line": "C 1s", "atom": "C3", "which_is": "C in C4F6, bonded to 2 C and F, and to Hf of the surface", "atoms_like_it_with_itself": 1, "bond_lengths_ang": {"C": [1.42, 1.5], "F": [1.52], "surface Hf": [2.33]}, "height_over_the_clean_face's_outermost_heavy_atom_ang": 0.9, "binding_energy_eV": {"r²SCAN": 291.99, "HSE06": 292.21, "PBEsol": 292.0}, "shifts": [{"from": "free C4F6's C bonded to 2 C and F", "eV": {"r²SCAN": -2.17, "HSE06": -2.12, "PBEsol": -2.1}, "initial-state_part_in_r²SCAN_eV": -0.53, "final-state_part_in_r²SCAN_eV": -1.64}], "in_r²SCAN": {"bader_charge_without_and_with_the_hole_e": [0.14, -0.66], "species'_gain_of_bader_electrons_with_the_hole": 0.28, "correction_for_the_hole's_images_already_included_eV": 3.26}}, {"line": "F 1s", "atom": "F4", "which_is": "F in C4F6, bonded to C, and to 2 Hf of the surface", "atoms_like_it_with_itself": 1, "bond_lengths_ang": {"C": [1.42], "surface Hf": [2.62, 2.63]}, "height_over_the_clean_face's_outermost_heavy_atom_ang": 1.0, "binding_energy_eV": {"r²SCAN": 692.94, "HSE06": 692.93, "PBEsol": 692.86}, "shifts": [{"from": "free C4F6's F bonded to C (the one at 693.71 eV in r²SCAN, 1.35 Å from its heavy neighbour)", "eV": {"r²SCAN": -0.78, "HSE06": -0.83, "PBEsol": -0.84}, "initial-state_part_in_r²SCAN_eV": 1.03, "final-state_part_in_r²SCAN_eV": -1.81}], "in_r²SCAN": {"bader_charge_without_and_with_the_hole_e": [-0.68, 0.0], "species'_gain_of_bader_electrons_with_the_hole": 0.16, "correction_for_the_hole's_images_already_included_eV": 3.24}}, {"line": "C 1s", "atom": "C5", "which_is": "C in C4F6, bonded to 2 F and C, and to O of the surface", "atoms_like_it_with_itself": 1, "bond_lengths_ang": {"F": [1.34, 1.46], "C": [1.5], "surface O": [1.33]}, "height_over_the_clean_face's_outermost_heavy_atom_ang": 1.0, "binding_energy_eV": {"r²SCAN": 296.99, "HSE06": 297.28, "PBEsol": 296.76}, "shifts": [{"from": "free C4F6's C bonded to 2 F and C", "eV": {"r²SCAN": 0.89, "HSE06": 1.01, "PBEsol": 0.79}, "initial-state_part_in_r²SCAN_eV": 1.73, "final-state_part_in_r²SCAN_eV": -0.84}], "in_r²SCAN": {"bader_charge_without_and_with_the_hole_e": [1.74, 0.65], "species'_gain_of_bader_electrons_with_the_hole": 0.82, "correction_for_the_hole's_images_already_included_eV": 3.2}}, {"line": "F 1s", "atom": "F6", "which_is": "F in C4F6, bonded to C", "atoms_like_it_with_itself": 1, "bond_lengths_ang": {"C": [1.34]}, "height_over_the_clean_face's_outermost_heavy_atom_ang": 2.2, "binding_energy_eV": {"r²SCAN": 692.98, "HSE06": 692.99, "PBEsol": 692.94}, "shifts": [{"from": "free C4F6's F bonded to C (the one at 694.76 eV in r²SCAN, 1.31 Å from its heavy neighbour)", "eV": {"r²SCAN": -1.78, "HSE06": -1.82, "PBEsol": -1.81}, "initial-state_part_in_r²SCAN_eV": -0.52, "final-state_part_in_r²SCAN_eV": -1.26}], "in_r²SCAN": {"bader_charge_without_and_with_the_hole_e": [-0.65, 0.07], "species'_gain_of_bader_electrons_with_the_hole": 0.27, "correction_for_the_hole's_images_already_included_eV": 3.34}}, {"line": "F 1s", "atom": "F7", "which_is": "F in C4F6, bonded to C", "atoms_like_it_with_itself": 2, "bond_lengths_ang": {"C": [1.3]}, "height_over_the_clean_face's_outermost_heavy_atom_ang": 3.1, "binding_energy_eV": {"r²SCAN": 694.03, "HSE06": 694.05, "PBEsol": 693.98}, "shifts": [{"from": "free C4F6's F bonded to C (the mean of 2 such atoms, at 694.78 eV in r²SCAN)", "eV": {"r²SCAN": -0.75, "HSE06": -0.78, "PBEsol": -0.78}, "initial-state_part_in_r²SCAN_eV": 0.38, "final-state_part_in_r²SCAN_eV": -1.13}], "in_r²SCAN": {"bader_charge_without_and_with_the_hole_e": [-0.64, 0.07], "species'_gain_of_bader_electrons_with_the_hole": 0.16, "range_of_the_like_atoms'_initial-state_shifts_from_this_one_eV": [0.0, 0.05], "correction_for_the_hole's_images_already_included_eV": 3.53}}, {"line": "C 1s", "atom": "C8", "which_is": "C in C4F6, bonded to 2 C and F", "atoms_like_it_with_itself": 1, "bond_lengths_ang": {"C": [1.33, 1.42], "F": [1.42]}, "height_over_the_clean_face's_outermost_heavy_atom_ang": 1.6, "binding_energy_eV": {"r²SCAN": 293.02, "HSE06": 293.19, "PBEsol": 292.93}, "shifts": [{"from": "free C4F6's C bonded to 2 C and F", "eV": {"r²SCAN": -1.14, "HSE06": -1.13, "PBEsol": -1.17}, "initial-state_part_in_r²SCAN_eV": 0.24, "final-state_part_in_r²SCAN_eV": -1.38}], "in_r²SCAN": {"bader_charge_without_and_with_the_hole_e": [0.69, -0.65], "species'_gain_of_bader_electrons_with_the_hole": 0.22, "correction_for_the_hole's_images_already_included_eV": 3.38}}, {"line": "C 1s", "atom": "C9", "which_is": "C in C4F6, bonded to 2 F and C", "atoms_like_it_with_itself": 1, "bond_lengths_ang": {"F": [1.3, 1.3], "C": [1.33]}, "height_over_the_clean_face's_outermost_heavy_atom_ang": 2.7, "doubt": "Its energy was slow to settle, probably as electrons drifted into a level that the hole pulls down. So every functional's value may include some or all of that transfer, and a measured line may be split, or lie higher. ", "binding_energy_eV": {"r²SCAN": 295.46, "HSE06": 295.62, "PBEsol": 295.29}, "shifts": [{"from": "free C4F6's C bonded to 2 F and C", "eV": {"r²SCAN": -0.63, "HSE06": -0.64, "PBEsol": -0.68}, "initial-state_part_in_r²SCAN_eV": 0.64, "final-state_part_in_r²SCAN_eV": -1.27}], "in_r²SCAN": {"bader_charge_without_and_with_the_hole_e": [1.16, 0.32], "species'_gain_of_bader_electrons_with_the_hole": 0.22, "correction_for_the_hole's_images_already_included_eV": 3.38}}, {"line": "Hf 4f7/2", "atom": "Hf10", "which_is": "surface Hf bonded to 4 O, and to 2 F and C of the species", "atoms_like_it_with_itself": 1, "bond_lengths_ang": {"O": [1.92, 1.96, 2.08, 2.23], "species F": [2.29, 2.63], "species C": [2.33]}, "height_over_the_clean_face's_outermost_heavy_atom_ang": -0.8, "binding_energy_eV": {"r²SCAN": 22.0, "HSE06": 22.0, "PBEsol": 21.67}, "shifts": [{"from": "the substrate's own line", "eV": {"r²SCAN": -0.11, "HSE06": -0.1, "PBEsol": -0.08}, "initial-state_part_in_r²SCAN_eV": -0.25, "final-state_part_in_r²SCAN_eV": 0.14}], "in_r²SCAN": {"bader_charge_without_and_with_the_hole_e": [2.53, 2.64], "correction_for_the_hole's_images_already_included_eV": 3.0}}, {"line": "O 1s", "atom": "O11", "which_is": "surface O bonded to 2 Hf, and to C of the species", "atoms_like_it_with_itself": 1, "bond_lengths_ang": {"Hf": [2.15, 2.29], "species C": [1.33]}, "height_over_the_clean_face's_outermost_heavy_atom_ang": 0.0, "binding_energy_eV": {"r²SCAN": 538.29, "HSE06": 538.29, "PBEsol": 538.29}, "shifts": [{"from": "the substrate's own line", "eV": {"r²SCAN": 2.24, "HSE06": 2.25, "PBEsol": 2.11}, "initial-state_part_in_r²SCAN_eV": 1.23, "final-state_part_in_r²SCAN_eV": 1.01}], "in_r²SCAN": {"bader_charge_without_and_with_the_hole_e": [-1.3, -0.76], "correction_for_the_hole's_images_already_included_eV": 3.09}}, {"line": "Hf 4f7/2", "atom": "Hf12", "which_is": "surface Hf bonded to 6 O, and to F of the species", "atoms_like_it_with_itself": 1, "bond_lengths_ang": {"O": [1.99, 2.02, 2.06, 2.11, 2.18, 2.65], "species F": [2.62]}, "height_over_the_clean_face's_outermost_heavy_atom_ang": -1.0, "binding_energy_eV": {"r²SCAN": 21.93, "HSE06": 21.93, "PBEsol": 21.6}, "shifts": [{"from": "the substrate's own line", "eV": {"r²SCAN": -0.18, "HSE06": -0.17, "PBEsol": -0.16}, "initial-state_part_in_r²SCAN_eV": -0.33, "final-state_part_in_r²SCAN_eV": 0.15}], "in_r²SCAN": {"bader_charge_without_and_with_the_hole_e": [2.61, 2.74], "correction_for_the_hole's_images_already_included_eV": 2.93}}, {"line": "Hf 4f7/2", "atom": "Hf13", "which_is": "surface Hf bonded to 6 O, and to F of the species", "atoms_like_it_with_itself": 1, "bond_lengths_ang": {"O": [1.99, 2.01, 2.1, 2.14, 2.15, 2.33], "species F": [2.4]}, "height_over_the_clean_face's_outermost_heavy_atom_ang": -1.2, "binding_energy_eV": {"r²SCAN": 22.4, "HSE06": 22.4, "PBEsol": 22.04}, "shifts": [{"from": "the substrate's own line", "eV": {"r²SCAN": 0.29, "HSE06": 0.3, "PBEsol": 0.28}, "initial-state_part_in_r²SCAN_eV": 0.11, "final-state_part_in_r²SCAN_eV": 0.18}], "in_r²SCAN": {"bader_charge_without_and_with_the_hole_e": [2.63, 2.79], "correction_for_the_hole's_images_already_included_eV": 2.91}}, {"line": "O 1s", "atom": "O14", "which_is": "surface O bonded to 4 Hf", "atoms_like_it_with_itself": 1, "bond_lengths_ang": {"Hf": [2.07, 2.12, 2.19, 2.73]}, "height_over_the_clean_face's_outermost_heavy_atom_ang": -2.9, "binding_energy_eV": {"r²SCAN": 535.93, "HSE06": 535.93, "PBEsol": 536.05}, "shifts": [{"from": "the substrate's own line", "eV": {"r²SCAN": -0.12, "HSE06": -0.11, "PBEsol": -0.13}, "initial-state_part_in_r²SCAN_eV": -0.12, "final-state_part_in_r²SCAN_eV": 0.0}], "in_r²SCAN": {"bader_charge_without_and_with_the_hole_e": [-1.34, -0.81], "correction_for_the_hole's_images_already_included_eV": 2.82}}], "agreement_of_the_functionals": {"shifts_whose_sign_they_agree_on": 13, "shifts_whose_sign_they_disagree_on": 0, "other_shifts_within_0.1_eV_of_zero_in_one_or_more": 1, "their_mean_span": "0.06 eV, or 6% of the shifts' mean size"}, "clean_face's_top_atoms'_binding_energies_in_r²SCAN_eV": ["O bonded to 2 Hf, 0.3 Å deep: 535.15", "Hf bonded to 5 O, 0.9 Å deep: 22.14", "Hf bonded to 6 O, 1.1 Å deep: 21.97", "O bonded to 3 Hf, 1.7 Å deep: 536.33", "O bonded to 4 Hf, 2.0 Å deep: 536.36", "O bonded to 4 Hf, 2.6 Å deep: 536.13"], "structure": {"about": "In Å, with z along the outward normal. The atoms with lines are numbered, and the rest of the species and the slab's nearest atoms follow.", "cell_ang": [[10.179, 0.0, 0.0], [0.0, 10.368, 0.0], [0.0, 0.0, 24.0]], "atoms": ["F1 0.00 0.00 0.00", "F2 1.09 -3.46 -0.14", "C3 -0.09 -1.50 -0.24", "F4 -2.41 -1.83 -0.09", "C5 1.30 -2.02 -0.10", "F6 1.87 -1.76 1.09", "F7 -2.33 -3.39 2.03", "C8 -1.15 -2.05 0.53", "C9 -1.23 -2.81 1.62", "Hf10 -1.23 -0.33 -1.90", "O11 2.15 -1.81 -1.10", "Hf12 -3.43 -3.08 -2.16", "Hf13 2.08 -3.58 -2.32", "O14 -4.37 2.99 -4.02", "F -0.21 -3.10 2.37", "O -2.46 0.86 -1.04", "O 0.17 0.77 -2.73", "O -4.75 -1.79 -1.41", "O 3.09 -4.88 -1.21", "O 0.30 -4.42 -2.70", "O -4.76 -4.44 -2.85", "O -2.31 -4.46 -1.12", "Hf -2.94 4.19 -4.92", "O -1.86 -1.96 -3.01", "O 3.00 -4.75 -3.80", "Hf -5.83 1.55 -4.57", "O 3.39 -2.19 -3.29", "O -4.11 -2.37 -4.11", "Hf -3.49 2.01 -2.28", "O -2.23 0.54 -3.69", "Hf 3.88 -0.57 -1.98", "O 0.93 -2.34 -3.92", "O -1.93 3.15 -3.15", "O -4.97 0.75 -2.76", "O -2.05 -4.71 -3.73", "Hf 4.36 -5.96 -2.20", "O 3.19 -7.32 -3.21", "O -3.78 3.35 -6.72", "O -4.49 3.33 -1.24"]}, "run_times": ["the ground state of a slab in VASP, in PBEsol and then r²SCAN and then HSE06, with its answer to a field (106 atoms): 2,254 s on 16 vCPUs (AMD EPYC).", "a core hole of a slab in VASP, in PBEsol and then r²SCAN and then HSE06, 14 runs (106 atoms): 999 to 2,027 s each on 16 vCPUs (AMD EPYC, Intel Xeon)."]}